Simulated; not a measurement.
{"formula": "FeAu8", "space_group": "I4/mmm", "property": "relaxed structure and formation energy", "method": {"name": "r²SCAN", "program": "dft", "known_error": "On magnetic metals in our tests, it missed measured formation enthalpies by 0.08 eV per atom and volumes by 2% on average. Its competing phases and elements may have used any of our builds. Put on one zero, their energies agreed within 0.13 meV per atom in nine of ten, but about one magnetic run in fifty ended in another state."}, "notes": ["A learned potential took the relaxation's first steps, and DFT finished it. No distortion of lower symmetry was looked for, except any that an order of spins or orbitals brings, so the crystal may be unstable against one.", "The values with spin–orbit coupling rest on a further run, with no atom moved and the spins started along c. All the others leave it out.", "The hull is built from a list of measured and predicted phases of these elements, in the same method. Most of those were relaxed by a learned potential and then loosely by DFT, which in a few left the potential's cell as it was.", "In our tests the cohesive energies of 22 transition metals missed by 0.4 eV per atom on average, and a compound carries its elements' errors in proportion.", "The states at the Fermi level are averaged over about 0.1 eV.", "A label such as Au1 counts that element's sites, in the structure's order.", "The formation energy is relative to ferromagnetic bcc Fe and fcc Au.", "Our list of phases has no other structure of this formula, so none was compared.", "r²SCAN puts the magnetic metals Cr, Fe and Co too low in energy beside many of their compounds, so one that has been made can seem unstable, most of all where that element is among its competing phases. In our tests, the formation energies of CoSb, Co₂P, Zr₂Co, HfCo₂, FeGe, FeSi and Cr₃Si lay about 0.1 to 0.2 eV per atom above measured ones, but those of Pt's alloys with Cr or Fe (CrPt₃, FePt, FePt₃ and Fe₃Pt) lay about as far below.", "r²SCAN can give a metal moments that are too large, or that the real one lacks, and can choose the wrong order."], "caution": "Some of these results are doubtful; see the notes after them.", "values": {"formation_energy_eV_per_atom": 0.043, "energy_above_hull_meV_per_atom": 43, "cohesive_energy_eV_per_atom": 3.52, "band_gap_eV": 0.0, "states_at_fermi_level_per_eV_per_atom": 0.4, "unenhanced_sommerfeld_coefficient_mJ_per_K2_per_mol_of_atoms": 0.94, "density_g_per_cm3": 17.56, "volume_Å3_per_atom": 17.14, "magnetic_order": "antiferromagnetic", "kind_of_order_is_decided_in_this_method": true, "net_moment_μB_per_formula_unit": 0.0, "formation_energy_with_spin_orbit_eV_per_atom": 0.037, "band_gap_with_spin_orbit_eV": 0.0, "states_at_fermi_level_with_spin_orbit_per_eV_per_atom": 0.41, "dimensions_of_bonding": 3, "is_polar": false, "nearest_neighbours_Å": {"Fe–Au": 2.83, "Au–Au": 2.84}, "neighbours": {"Fe": "12 Au (8 at 2.83 and 4 at 2.90 Å) [cuboctahedron]", "Au1": "2 Fe at 2.83 Å and 10 Au (2 at 2.84, 4 at 2.86 and 4 at 2.97 Å) [cuboctahedron]", "Au2": "11 Au at 2.86 to 2.99 Å and 1 Fe at 2.90 Å [cuboctahedron]"}, "lowest_mixture_of_other_formulas": [{"formula": "Au", "share_of_atoms": 0.889}, {"formula": "Fe", "share_of_atoms": 0.111}], "energy_above_that_mixture_meV_per_atom": 43}, "structure": {"cell": {"a": 8.783, "c": 4}, "sites": [["Fe", "2a", 0, 0, 0], ["Au", "8h", 0.3383, 0.3383, 0], ["Au", "8i", 0.3297, 0, 0]], "relaxed_in": "r²SCAN", "before_relaxation": {"source": "a calculated one from the Alexandria database", "space_group": "I4/mmm", "cell": {"a": 9.13, "c": 3.807}, "sites": [["Fe", "2a", 0, 0, 0], ["Au", "8h", 0.3402, 0.3402, 0], ["Au", "8i", 0.3309, 0, 0]]}}, "notes_on_the_results": {"notes": ["In its magnetic order, a distortion strains the crystal by up to 0.9% and shifts atoms by up to 0.02 Å, which is averaged out in the structure that is given."]}, "run_times": {"relaxation_and_ground_state": ["The learned potential PET-OMat, first guess at the structure, which DFT may not use (9 atoms): 10 s on 4 vCPUs (AMD EPYC).", "r²SCAN single point, 4 runs (spin-polarised): from 39 s (9 atoms, 192 k-points, light settings) to 95 s (18 atoms, 96 k-points, light settings) on 4 vCPUs, summing to 4.3 min.", "r²SCAN single point, 2 runs (18 atoms, 96 k-points, spin-polarised, light settings): 27 to 37 s each on 16 vCPUs (AMD EPYC).", "r²SCAN relaxation, 2 runs (9 atoms, spin-polarised): 2.7 min (320 k-points, 14 steps) and 2.7 min (648 k-points, 8 steps) on 16 vCPUs (AMD EPYC).", "r²SCAN single point (9 atoms, 192 k-points, light settings): 9 s on 4 vCPUs (AMD EPYC).", "r²SCAN single point, 3 runs (18 atoms, spin-polarised): from 15 s (96 k-points, light settings) to 68 s (300 k-points) on 16 vCPUs (AMD EPYC), summing to 2.2 min.", "r²SCAN relaxation, 3 runs (18 atoms, spin-polarised): from 49 s (147 k-points, 7 steps) to 91 s (300 k-points, 6 steps) on 16 vCPUs (AMD EPYC), summing to 3.2 min.", "r²SCAN single point with band energies (18 atoms, 300 k-points, bands at 216 k-points, spin-polarised): 62 s on 16 vCPUs (AMD EPYC).", "r²SCAN single point with density of states (18 atoms, 75 k-points, 600-point k-mesh for the density of states, spin-polarised): 32 s on 16 vCPUs (AMD EPYC).", "r²SCAN+SOC single point with density of states (18 atoms, 75 k-points, 600-point k-mesh for the density of states): 3.9 min on 16 vCPUs (AMD EPYC).", "Together these used 5.0 vCPU-hours."]}}